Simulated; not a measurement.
{"formula": "TlSbS2", "space_group": "P-1", "property": "the gap and the moments in HISS, a hybrid with two range separations", "method": {"name": "a middle-range hybrid, starting from the crystal as relaxed in r²SCAN+rVV10", "program": "dft", "run_in": "HISS", "in_general": "HISS has exact exchange only at middle range (Lucero et al., 2012). Spin–orbit coupling and zero-point motion are left out. Allowing for those, in our tests it usually beat HSE06 in main-group semiconductors above 1.5 eV (tetrahedral ones mostly within 0.3), copper and silver halides, and wide-gap ionic crystals, though there it stays too narrow. Narrower gaps were too wide, and transition-metal oxides' by up to 3 eV. The DFT code gives the levels and the moments, and our own scripts find the band edges among them.", "caveats": ["Spin–orbit coupling, which is left out, may narrow this gap. In our tests on 202 insulators with thallium, pooled over methods from PBE and r²SCAN to hybrids and G₀W₀, it took 0.15 eV off the gap in the median, and up to 1.0.", "The authors of HISS fitted its three parameters partly to the band gaps of a small set of solids, and this crystal may have been among them."]}, "notes": ["The DFT code calculated the crystal as relaxed in r²SCAN+rVV10, with no atom moved, in HISS, which has exact exchange only at middle range, on PBE: at most 36%, where two electrons are 0.8 Å apart, and none where they meet or are far apart."], "values": {"band_gap_by_HISS_in_eV": 2.08, "excess_of_the_least_direct_gap_over_the_band_gap_by_HISS_in_eV": 0.01}, "structure": {"cell": {"a": 6.148, "b": 6.319, "c": 11.78, "alpha": 101.37, "beta": 97.6, "gamma": 104.03}, "sites": [["Tl", "2i", 0.0606, 0.3087, 0.1613], ["Tl", "2i", 0.3987, 0.7169, 0.5841], ["Sb", "2i", 0.095, 0.2168, 0.6556], ["Sb", "2i", 0.468, 0.7854, 0.0939], ["S", "2i", 0.0877, 0.1824, 0.4058], ["S", "2i", 0.1271, 0.2134, 0.8803], ["S", "2i", 0.4863, 0.8125, 0.8613], ["S", "2i", 0.499, 0.7795, 0.3251]], "relaxed_in": "r²SCAN+rVV10", "starting_structure": "a measured one from the Crystallography Open Database"}, "notes_on_the_results": {"notes": ["Band gap (HISS): 2.08 eV, indirect, from a point near k = (−0.43, 0.15, 0.15) to a point near k = (−0.46, 0.06, 0.21). At their nearest, the two edges' k-points lie 0.10 Å⁻¹ apart. The least direct gap is 2.10 eV, at a point near k = (−0.44, 0.13, 0.18). Spin–orbit coupling, which is left out, may narrow this gap. In our tests on 202 insulators with thallium, pooled over methods from PBE and r²SCAN to hybrids and G₀W₀, it took 0.15 eV off the gap in the median, and up to 1.0. r²SCAN+rVV10's own gap is 1.50 eV, and its least direct gap is 1.52 eV. Here k is in the reciprocal axes of the conventional cell."]}, "run_times": {"this_calculation": ["HISS single point with band energies (16 atoms, 50 k-points, bands at 11 k-points): 11 min on 32 vCPUs (Intel Xeon)."]}}